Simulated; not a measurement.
{"formula": "SrVO2(PO4)", "space_group": "P2_1/c", "property": "infrared spectrum", "method": {"name": "r²SCAN, from the harmonic vibrations at Γ and the Born charges", "program": "dft", "known_error": "In our tests of r²SCAN on 200 measured infrared and Raman lines of 41 crystals, half of the frequencies were within 1.6% and nine in ten within 7%, soft ones worst, but no intensity was compared with a measurement."}, "notes": ["By symmetry, the optical modes are 27Ag + 27Bg, seen in Raman spectra alone; and 26Au + 25Bu, seen in infrared spectra alone.", "Only a few kinds of bond are examined in naming a mode's motion, so it may also stretch others.", "The lines are at their harmonic, transverse frequencies. Stability away from Γ wasn't calculated. Intensities are areas, averaged over directions and for a mole of the formula as it's written. A relative one has the largest as 100, and is null where symmetry forbids the line. Brackets give the direction of the field that is absorbed. Only the main shares of the kinetic energy are given.", "The remaining notes are on the crystal's structure and ground state.", "In our tests on thirteen oxides of pentavalent V, the gap in r²SCAN was from 13% narrower than the measured one to 30% wider, and more often wider."], "values": {"infrared_active_lines": 51, "strongest_line_cm-1": 917, "its_intensity_km_per_mol": 1048, "total_intensity_km_per_mol": 7488, "highest_polar_longitudinal_frequency_cm-1": 1168, "lines": [{"frequency_cm-1": 61, "symmetry": "Au (∥ b)", "relative_intensity": 3, "raman_active": false, "kinetic_energy": "Sr 47%, O 34%"}, {"frequency_cm-1": 62, "symmetry": "Ag", "relative_intensity": null, "raman_active": true, "kinetic_energy": "Sr 52%, O 33%"}, {"frequency_cm-1": 79, "symmetry": "Bg", "relative_intensity": null, "raman_active": true, "kinetic_energy": "O 71%"}, {"frequency_cm-1": 91, "symmetry": "Bu (⊥ b)", "relative_intensity": 2, "raman_active": false, "kinetic_energy": "Sr 75%, O 15%"}, {"frequency_cm-1": 98, "symmetry": "Ag", "relative_intensity": null, "raman_active": true, "kinetic_energy": "Sr 87%"}, {"frequency_cm-1": 104, "symmetry": "Au (∥ b)", "relative_intensity": 0, "raman_active": false, "kinetic_energy": "Sr 71%, O 19%"}, {"frequency_cm-1": 113, "symmetry": "Bg", "relative_intensity": null, "raman_active": true, "kinetic_energy": "Sr 85%"}, {"frequency_cm-1": 115, "symmetry": "Bg", "relative_intensity": null, "raman_active": true, "kinetic_energy": "Sr 51%, O 36%"}, {"frequency_cm-1": 122, "symmetry": "Ag", "relative_intensity": null, "raman_active": true, "kinetic_energy": "Sr 42%, O 39%"}, {"frequency_cm-1": 122, "symmetry": "Au (∥ b)", "relative_intensity": 0, "raman_active": false, "kinetic_energy": "O 51%, V 26%, Sr 18%"}, {"frequency_cm-1": 126, "symmetry": "Bu (⊥ b)", "relative_intensity": 14, "raman_active": false, "kinetic_energy": "Sr 64%, O 25%"}, {"frequency_cm-1": 133, "symmetry": "Bg", "relative_intensity": null, "raman_active": true, "kinetic_energy": "Sr 71%, O 20%"}, {"frequency_cm-1": 139, "symmetry": "Bu (⊥ b)", "relative_intensity": 0, "raman_active": false, "kinetic_energy": "O 86%"}, {"frequency_cm-1": 141, "symmetry": "Ag", "relative_intensity": null, "raman_active": true, "kinetic_energy": "Sr 52%, O 26%"}, {"frequency_cm-1": 144, "symmetry": "Au (∥ b)", "relative_intensity": 8, "raman_active": false, "kinetic_energy": "O 61%, Sr 32%"}, {"frequency_cm-1": 147, "symmetry": "Bu (⊥ b)", "relative_intensity": 9, "raman_active": false, "kinetic_energy": "Sr 50%, O 29%, V 15%"}, {"frequency_cm-1": 147, "symmetry": "Ag", "relative_intensity": null, "raman_active": true, "kinetic_energy": "O 49%, Sr 42%"}, {"frequency_cm-1": 149, "symmetry": "Au (∥ b)", "relative_intensity": 15, "raman_active": false, "kinetic_energy": "Sr 49%, O 40%"}, {"frequency_cm-1": 159, "symmetry": "Bg", "relative_intensity": null, "raman_active": true, "kinetic_energy": "Sr 63%, O 29%"}, {"frequency_cm-1": 165, "symmetry": "Ag", "relative_intensity": null, "raman_active": true, "kinetic_energy": "O 73%"}, {"frequency_cm-1": 170, "symmetry": "Au (∥ b)", "relative_intensity": 2, "raman_active": false, "kinetic_energy": "O 53%, Sr 23%, V 18%"}, {"frequency_cm-1": 176, "symmetry": "Ag", "relative_intensity": null, "raman_active": true, "kinetic_energy": "O 83%"}, {"frequency_cm-1": 188, "symmetry": "Bu (⊥ b)", "relative_intensity": 5, "raman_active": false, "kinetic_energy": "O 43%, V 34%, Sr 21%"}, {"frequency_cm-1": 200, "symmetry": "Bg", "relative_intensity": null, "raman_active": true, "kinetic_energy": "O 48%, V 39%"}, {"frequency_cm-1": 200, "symmetry": "Au (∥ b)", "relative_intensity": 3, "raman_active": false, "kinetic_energy": "O 73%"}, {"frequency_cm-1": 206, "symmetry": "Bg", "relative_intensity": null, "raman_active": true, "kinetic_energy": "O 66%, V 20%"}, {"frequency_cm-1": 208, "symmetry": "Bu (⊥ b)", "relative_intensity": 0, "raman_active": false, "kinetic_energy": "O 70%"}, {"frequency_cm-1": 212, "symmetry": "Bg", "relative_intensity": null, "raman_active": true, "kinetic_energy": "O 61%, V 28%"}, {"frequency_cm-1": 222, "symmetry": "Ag", "relative_intensity": null, "raman_active": true, "kinetic_energy": "O 52%, V 35%"}, {"frequency_cm-1": 228, "symmetry": "Au (∥ b)", "relative_intensity": 16, "raman_active": false, "kinetic_energy": "O 58%, V 33%"}, {"frequency_cm-1": 234, "symmetry": "Bu (⊥ b)", "relative_intensity": 13, "raman_active": false, "kinetic_energy": "O 87%"}, {"frequency_cm-1": 234, "symmetry": "Au (∥ b)", "relative_intensity": 2, "raman_active": false, "kinetic_energy": "O 76%"}, {"frequency_cm-1": 240, "symmetry": "Ag", "relative_intensity": null, "raman_active": true, "kinetic_energy": "O 49%, V 47%"}, {"frequency_cm-1": 248, "symmetry": "Bg", "relative_intensity": null, "raman_active": true, "kinetic_energy": "O 52%, V 45%"}, {"frequency_cm-1": 260, "symmetry": "Bu (⊥ b)", "relative_intensity": 1, "raman_active": false, "kinetic_energy": "O 74%"}, {"frequency_cm-1": 264, "symmetry": "Ag", "relative_intensity": null, "raman_active": true, "kinetic_energy": "O 72%, V 17%"}, {"frequency_cm-1": 268, "symmetry": "Au (∥ b)", "relative_intensity": 0, "raman_active": false, "kinetic_energy": "O 74%, V 22%"}, {"frequency_cm-1": 273, "symmetry": "Bg", "relative_intensity": null, "raman_active": true, "kinetic_energy": "O 89%"}, {"frequency_cm-1": 277, "symmetry": "Bu (⊥ b)", "relative_intensity": 13, "raman_active": false, "kinetic_energy": "O 78%"}, {"frequency_cm-1": 281, "symmetry": "Ag", "relative_intensity": null, "raman_active": true, "kinetic_energy": "O 93%"}, {"frequency_cm-1": 283, "symmetry": "Bg", "relative_intensity": null, "raman_active": true, "kinetic_energy": "O 87%"}, {"frequency_cm-1": 291, "symmetry": "Ag", "relative_intensity": null, "raman_active": true, "kinetic_energy": "O 67%, V 20%"}, {"frequency_cm-1": 305, "symmetry": "Bu (⊥ b)", "relative_intensity": 0, "raman_active": false, "kinetic_energy": "O 70%, P 16%"}, {"frequency_cm-1": 306, "symmetry": "Ag", "relative_intensity": null, "raman_active": true, "kinetic_energy": "O 73%, V 20%"}, {"frequency_cm-1": 306, "symmetry": "Au (∥ b)", "relative_intensity": 5, "raman_active": false, "kinetic_energy": "O 74%"}, {"frequency_cm-1": 307, "symmetry": "Bg", "relative_intensity": null, "raman_active": true, "kinetic_energy": "O 69%, P 20%"}, {"frequency_cm-1": 310, "symmetry": "Au (∥ b)", "relative_intensity": 3, "raman_active": false, "kinetic_energy": "O 96%"}, {"frequency_cm-1": 320, "symmetry": "Bu (⊥ b)", "relative_intensity": 4, "raman_active": false, "kinetic_energy": "O 85%"}, {"frequency_cm-1": 334, "symmetry": "Bg", "relative_intensity": null, "raman_active": true, "kinetic_energy": "O 70%, P 15%"}, {"frequency_cm-1": 341, "symmetry": "Bu (⊥ b)", "relative_intensity": 2, "raman_active": false, "kinetic_energy": "O 92%"}, {"frequency_cm-1": 343, "symmetry": "Ag", "relative_intensity": null, "raman_active": true, "kinetic_energy": "O 61%, V 32%"}, {"frequency_cm-1": 347, "symmetry": "Au (∥ b)", "relative_intensity": 0, "raman_active": false, "kinetic_energy": "O 81%"}, {"frequency_cm-1": 367, "symmetry": "Bg", "relative_intensity": null, "raman_active": true, "kinetic_energy": "O 78%, V 16%"}, {"frequency_cm-1": 376, "symmetry": "Au (∥ b)", "relative_intensity": 11, "raman_active": false, "kinetic_energy": "O 62%, V 34%"}, {"frequency_cm-1": 377, "symmetry": "Ag", "relative_intensity": null, "raman_active": true, "kinetic_energy": "O 93%"}, {"frequency_cm-1": 379, "symmetry": "Bg", "relative_intensity": null, "raman_active": true, "kinetic_energy": "O 70%, V 24%"}, {"frequency_cm-1": 381, "symmetry": "Bu (⊥ b)", "relative_intensity": 40, "raman_active": false, "kinetic_energy": "O 61%, V 37%"}, {"frequency_cm-1": 399, "symmetry": "Bg", "relative_intensity": null, "raman_active": true, "kinetic_energy": "O 95%"}, {"frequency_cm-1": 414, "symmetry": "Bu (⊥ b)", "relative_intensity": 11, "raman_active": false, "kinetic_energy": "O 85%"}, {"frequency_cm-1": 431, "symmetry": "Ag", "relative_intensity": null, "raman_active": true, "kinetic_energy": "O 90%"}, {"frequency_cm-1": 433, "symmetry": "Au (∥ b)", "relative_intensity": 0, "raman_active": false, "kinetic_energy": "O 88%"}, {"frequency_cm-1": 451, "symmetry": "Ag", "relative_intensity": null, "raman_active": true, "kinetic_energy": "O 96%"}, {"frequency_cm-1": 464, "symmetry": "Au (∥ b)", "relative_intensity": 0, "raman_active": false, "kinetic_energy": "O 82%, V 15%"}, {"frequency_cm-1": 466, "symmetry": "Bu (⊥ b)", "relative_intensity": 3, "raman_active": false, "kinetic_energy": "O 84%"}, {"frequency_cm-1": 469, "symmetry": "Bg", "relative_intensity": null, "raman_active": true, "kinetic_energy": "O 92%"}, {"frequency_cm-1": 492, "symmetry": "Ag", "relative_intensity": null, "raman_active": true, "kinetic_energy": "O 79%, P 17%"}, {"frequency_cm-1": 493, "symmetry": "Bg", "relative_intensity": null, "raman_active": true, "kinetic_energy": "O 85%"}, {"frequency_cm-1": 509, "symmetry": "Bu (⊥ b)", "relative_intensity": 6, "raman_active": false, "kinetic_energy": "O 81%"}, {"frequency_cm-1": 512, "symmetry": "Au (∥ b)", "relative_intensity": 1, "raman_active": false, "kinetic_energy": "O 81%"}, {"frequency_cm-1": 540, "symmetry": "Bu (⊥ b)", "relative_intensity": 8, "raman_active": false, "kinetic_energy": "O 69%, P 28%"}, {"frequency_cm-1": 542, "symmetry": "Bg", "relative_intensity": null, "raman_active": true, "kinetic_energy": "O 75%, P 24%"}, {"frequency_cm-1": 546, "symmetry": "Au (∥ b)", "relative_intensity": 1, "raman_active": false, "kinetic_energy": "O 69%, P 23%"}, {"frequency_cm-1": 547, "symmetry": "Ag", "relative_intensity": null, "raman_active": true, "kinetic_energy": "O 75%, P 23%"}, {"frequency_cm-1": 571, "symmetry": "Ag", "relative_intensity": null, "raman_active": true, "kinetic_energy": "O 86%"}, {"frequency_cm-1": 572, "symmetry": "Bu (⊥ b)", "relative_intensity": 19, "raman_active": false, "kinetic_energy": "O 86%"}, {"frequency_cm-1": 574, "symmetry": "Au (∥ b)", "relative_intensity": 5, "raman_active": false, "kinetic_energy": "O 87%"}, {"frequency_cm-1": 585, "symmetry": "Bg", "relative_intensity": null, "raman_active": true, "kinetic_energy": "O 88%"}, {"frequency_cm-1": 632, "symmetry": "Au (∥ b)", "relative_intensity": 28, "raman_active": false, "kinetic_energy": "O 70%, P 28%"}, {"frequency_cm-1": 633, "symmetry": "Bu (⊥ b)", "relative_intensity": 2, "raman_active": false, "kinetic_energy": "O 75%, P 23%"}, {"frequency_cm-1": 652, "symmetry": "Ag", "relative_intensity": null, "raman_active": true, "kinetic_energy": "O 73%, P 21%"}, {"frequency_cm-1": 661, "symmetry": "Bg", "relative_intensity": null, "raman_active": true, "kinetic_energy": "O 77%, P 16%"}, {"frequency_cm-1": 825, "symmetry": "Au (∥ b)", "relative_intensity": 80, "raman_active": false, "kinetic_energy": "O 75%, V 17%"}, {"frequency_cm-1": 841, "symmetry": "Bu (⊥ b)", "relative_intensity": 15, "raman_active": false, "kinetic_energy": "O 76%, V 17%"}, {"frequency_cm-1": 842, "symmetry": "Bg", "relative_intensity": null, "raman_active": true, "kinetic_energy": "O 82%, V 18%"}, {"frequency_cm-1": 845, "symmetry": "Ag", "relative_intensity": null, "raman_active": true, "kinetic_energy": "O 80%, V 20%"}, {"frequency_cm-1": 909, "symmetry": "Ag", "relative_intensity": null, "raman_active": true, "kinetic_energy": "O 60%, P 39%", "motion": "stretches P–O"}, {"frequency_cm-1": 913, "symmetry": "Bg", "relative_intensity": null, "raman_active": true, "kinetic_energy": "O 60%, P 39%", "motion": "stretches P–O"}, {"frequency_cm-1": 917, "symmetry": "Bu (⊥ b)", "relative_intensity": 100, "raman_active": false, "kinetic_energy": "O 78%, P 20%", "motion": "stretches P–O"}, {"frequency_cm-1": 918, "symmetry": "Au (∥ b)", "relative_intensity": 28, "raman_active": false, "kinetic_energy": "O 82%", "motion": "stretches P–O"}, {"frequency_cm-1": 925, "symmetry": "Ag", "relative_intensity": null, "raman_active": true, "kinetic_energy": "O 79%", "motion": "stretches P–O"}, {"frequency_cm-1": 941, "symmetry": "Bu (⊥ b)", "relative_intensity": 59, "raman_active": false, "kinetic_energy": "O 77%, P 20%", "motion": "stretches P–O"}, {"frequency_cm-1": 942, "symmetry": "Bg", "relative_intensity": null, "raman_active": true, "kinetic_energy": "O 95%", "motion": "stretches P–O"}, {"frequency_cm-1": 951, "symmetry": "Au (∥ b)", "relative_intensity": 31, "raman_active": false, "kinetic_energy": "O 79%", "motion": "stretches P–O"}, {"frequency_cm-1": 960, "symmetry": "Bu (⊥ b)", "relative_intensity": 29, "raman_active": false, "kinetic_energy": "O 79%, V 18%"}, {"frequency_cm-1": 961, "symmetry": "Au (∥ b)", "relative_intensity": 28, "raman_active": false, "kinetic_energy": "O 67%, P 24%", "motion": "stretches P–O"}, {"frequency_cm-1": 963, "symmetry": "Ag", "relative_intensity": null, "raman_active": true, "kinetic_energy": "O 77%, P 22%", "motion": "stretches P–O"}, {"frequency_cm-1": 972, "symmetry": "Bg", "relative_intensity": null, "raman_active": true, "kinetic_energy": "O 69%, V 25%"}, {"frequency_cm-1": 988, "symmetry": "Ag", "relative_intensity": null, "raman_active": true, "kinetic_energy": "O 71%, V 19%"}, {"frequency_cm-1": 1011, "symmetry": "Au (∥ b)", "relative_intensity": 1, "raman_active": false, "kinetic_energy": "O 69%, P 27%", "motion": "stretches P–O"}, {"frequency_cm-1": 1044, "symmetry": "Bu (⊥ b)", "relative_intensity": 22, "raman_active": false, "kinetic_energy": "O 63%, P 32%", "motion": "stretches P–O"}, {"frequency_cm-1": 1056, "symmetry": "Bg", "relative_intensity": null, "raman_active": true, "kinetic_energy": "O 61%, P 36%", "motion": "stretches P–O"}, {"frequency_cm-1": 1115, "symmetry": "Bu (⊥ b)", "relative_intensity": 59, "raman_active": false, "kinetic_energy": "O 60%, P 39%", "motion": "stretches P–O"}, {"frequency_cm-1": 1115, "symmetry": "Au (∥ b)", "relative_intensity": 4, "raman_active": false, "kinetic_energy": "O 61%, P 39%", "motion": "stretches P–O"}, {"frequency_cm-1": 1141, "symmetry": "Ag", "relative_intensity": null, "raman_active": true, "kinetic_energy": "O 61%, P 39%", "motion": "stretches P–O"}, {"frequency_cm-1": 1143, "symmetry": "Bg", "relative_intensity": null, "raman_active": true, "kinetic_energy": "O 61%, P 39%", "motion": "stretches P–O"}]}, "structure": {"cell": {"a": 5.492, "b": 9.799, "c": 8.493, "beta": 91.08}, "sites": [["Sr", "4e", 0.1468, 0.1875, 0.425], ["V", "4e", 0.338, 0.59, 0.4116], ["P", "4e", 0.3362, 0.608, 0.7851], ["O", "4e", 0.0819, 0.6349, 0.3293], ["O", "4e", 0.1185, 0.5781, 0.8851], ["O", "4e", 0.257, 0.6617, 0.6182], ["O", "4e", 0.3106, 0.0735, 0.9672], ["O", "4e", 0.4739, 0.0311, 0.2702], ["O", "4e", 0.4924, 0.2169, 0.6411]], "relaxed_in": "r²SCAN", "starting_structure": "a measured one from the Crystallography Open Database"}, "ground_state": {"method": "r²SCAN", "program": "dft", "energy_above_hull_meV_per_atom": 0, "magnetic_order": "none"}, "notes_on_the_results": {"notes": ["The Born charges, as means over directions and each element's atoms, are 2.81 for Sr, 4.23 for V, 3.78 for P and −1.80 for O. A line's dipole needn't follow from the mean Born charges, since their principal values run from 2.64 to 5.60 for V, from 2.77 to 5.16 for P and from −3.46 to −0.70 for O."]}, "run_times": {"this_property": ["r²SCAN DFPT Γ-point phonons, permittivity and Born charges with their ground state (36 atoms, 45 k-points, further k-points of its own for the field's response): 3.2 min on 16 vCPUs (AMD EPYC)."]}}